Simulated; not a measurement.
{"formula": "Na3Ce2USe6", "space_group": "C2/m", "property": "electric field gradients and quadrupole couplings", "method": {"name": "r²SCAN+rVV10", "program": "dft", "known_error": "In our tests on 74 crystals, none a known magnet or with a U, 83 quadrupole couplings lay typically 10% from the measured ones, but small ones can be far off, and in four salts with nearly degenerate d orbitals Fe's Mössbauer splittings were mostly 1.6 to 3 times too large."}, "notes": ["The gradients are for atoms at rest. Vzz is the tensor's principal value of largest size. A coupling is the size of eQVzz/h, for the isotope's tabulated quadrupole moment Q (Stone, IAEA, INDC(NDS)-0833, 2021). A site's number counts its element's sites in the structure's order.", "Spin–orbit coupling is left out, which can move the gradients at and beside Ce and U. In our tests it moved some heavy elements' by next to nothing, and Bi's in Bi₂Se₃ by over half.", "The gradients are those of the magnetic state, whose order, uneven filling of the orbitals or slight distortion can give a site a gradient or an asymmetry that the structure's symmetry forbids. Where it makes a site's atoms differ, the largest is given. An NQR line leaves out the hyperfine field of that order, which would split it.", "The remaining notes are on the crystal's structure and ground state.", "r²SCAN leaves the 4f electron of trivalent Ce at the Fermi level, which can make an insulator a metal. A partly filled 4f shell has several states in r²SCAN, and a calculation can end in one that is up to 0.1 eV per atom above the lowest.", "A partly filled 5f shell has several states in r²SCAN, and a calculation can end in one that is up to 0.1 eV per atom above the lowest, with another gap and another ranking of the magnetic orders.", "The ground state's moments on uranium are the spins alone, without the orbital moments that spin–orbit coupling brings. The real moments on uranium, and their order, may be quite different, or they may vanish.", "r²SCAN puts the filled 5f levels of uranium too high and the empty ones too low, so the real gap may be much wider than r²SCAN's.", "With spin–orbit coupling a gap in r²SCAN+rVV10 is usually too narrow, so it needn't be nearer the real one than the gap without.", "r²SCAN+rVV10 can choose the wrong magnetic order, or give one to a crystal that really has none."], "caution": "Some of these results are doubtful; see the notes after them.", "values": {"sites": {"Na1": {"Vzz_1e21_V_per_m2": 0.106, "asymmetry": 0.17, "Vzz_axis": "towards a neighbouring Se", "isotope": "23Na", "quadrupole_coupling_size_MHz": 0.267, "highest_NQR_line_MHz": 0.134}, "Na2": {"Vzz_1e21_V_per_m2": -0.053, "asymmetry": 0.15, "Vzz_axis": "towards a neighbouring Se", "isotope": "23Na", "quadrupole_coupling_size_MHz": 0.134, "highest_NQR_line_MHz": 0.068}, "Ce": {"Vzz_1e21_V_per_m2": null}, "U": {"Vzz_1e21_V_per_m2": null}, "Se1": {"Vzz_1e21_V_per_m2": -0.21, "asymmetry": 0.98}, "Se2": {"Vzz_1e21_V_per_m2": 0.21, "asymmetry": 0.76}}}, "structure": {"cell": {"a": 7.404, "b": 12.824, "c": 7.296, "beta": 109.77}, "sites": [["Na", "2a", 0, 0, 0], ["Na", "4g", 0, 0.3325, 0], ["Ce", "4h", 0, 0.1666, 0.5], ["U", "2d", 0, 0.5, 0.5], ["Se", "4i", 0.2499, 0, 0.7403], ["Se", "8j", 0.2453, 0.3349, 0.7405]], "relaxed_in": "r²SCAN+rVV10", "starting_structure": "a calculated one from the Alexandria database"}, "ground_state": {"method": "r²SCAN+rVV10", "program": "dft", "energy_above_hull_meV_per_atom": 1, "magnetic_order": "ferromagnetic", "kind_of_order_is_decided_in_this_method": false}, "notes_on_the_results": {"notes": ["In 10²¹ V/m², Vzz comes out as +2.7 (asymmetry 0.02) at Ce and +1.89 (asymmetry 0.17) at U. That isn't given as a value, since the f shell may be partly filled, and this calculation can't be relied on for which of its orbitals are filled.", "Where the asymmetry is near 1, Vzz's sign and axis say little.", "The remaining notes are on the crystal's structure and ground state.", "The magnetic order is undecided, since the lowest states are too close to rank with confidence.", "The gap depends on the order: in r²SCAN+rVV10 and on the same k-points, another state, with opposed spins and no net moment, has a gap that is 0.13 eV wider."]}, "run_times": {"this_property": ["r²SCAN+rVV10 single point with electric field gradients (12 atoms, 180 k-points, spin-polarised): 3.8 min on 16 vCPUs (Intel Xeon)."]}}